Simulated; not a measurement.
{"material": "amorphous Ca₀.₇Ta₀.₃O₁.₄₅ on GaN", "family": "amorphous insulators on GaN and silicon carbide", "design": {"channel": "GaN", "host": "Ca", "guest": "Ta", "share": 0.3, "nitrogen": 0}, "what": "one periodic stack of amorphous Ca₀.₇Ta₀.₃O₁.₄₅ and GaN(0001), with two interfaces", "formula": "Ca32Ga120Ta14H18N120O76", "method": "Quenched from the melt with the learned potential PET-MAD, and partly relaxed in r²SCAN with the channel's inner planes held. The barriers use this stack's line-up, HSE06 edges for the channel, and dielectric-dependent PBE0 edges for the vibrating glass. The channel is two mirrored halves, whose backs are capped with hydrogen and face each other across a gap.", "check_against_measurements": {"summary": "Barriers for holes were compared with 18 photoemission values from three groups, mostly of simple oxides on GaN. A change of insulator within one group's values was 0.63 eV off, against 1.03 eV for predicting no change, but among the metal oxides alone it was hardly better than predicting no change. Barriers for electrons failed the same check (1.6 eV off, no better than no change), and oxynitrides, the interface's own dipole and the other properties are unchecked.", "properties": {"barrier for holes": {"bar": "missed, with an error in a change of 0.63 eV, where 0.5 was allowed and predicting no change gives 1.03", "least_change_taken_as_resolved": "0.65 eV"}}, "failed": {"barrier for electrons": "an error in a change of 1.63 eV, against a bar of 0.50 and 1.60 for predicting no change"}}, "known_limit": "Against 12 measured cases on GaN and SiC, ten of this method's conduction edges were within about 0.8 eV, as often high as low. MgO's was about 3 eV too low, and that of an oxide of Al and Ti 1.5 eV too high. So a change in the barrier for electrons between insulators was no better than predicting none.", "caveats": ["By our own rule, a cell is partly crystallised if its cations' strongest Bragg peak is over half a perfect crystal's. Glassy ones have 0.15 to 0.4 of it, and some lie between.", "The hybrid's gaps of these glasses can miss those of real films by about 2 eV either way. Silica's is 9.9 eV against a measured 8.9 (Afanas'ev and Stesmans, 2000), and MgO's barriers on GaN are 2.3 eV for holes and 0.1 for electrons, against a measured 1.2 and 2.8 (Supardan and colleagues, 2019)."], "quench_ps": 13.8, "partly_crystallised": false, "strongest_bragg_peak_of_the_cations": 0.311, "barriers_ev": {"electrons": 1.772, "holes": 1.007}, "r2scan_gap_at_one_k_point_ev": 2.118, "largest_force_left_ev_angstrom": 0.148, "structure_from_learned_potential": {"lattice_angstrom": [[9.567, 5.524, 0.0], [-9.567, 5.524, 0.0], [0.0, 0.0, 50.273]], "sites_fractional": [["Ga", 0.0041, 0.5042, 0.5562], ["Ga", 0.1708, 0.8374, 0.5573], ["Ga", 0.0007, 0.9943, 0.5534], ["Ga", 0.1703, 0.3391, 0.5569], ["Ga", 0.3348, 0.668, 0.5583], ["Ga", 0.3259, 0.1677, 0.5618], ["Ga", 0.5022, 0.4948, 0.5585], ["Ga", 0.6679, 0.8313, 0.56], ["Ga", 0.4997, 0.0006, 0.5595], ["Ga", 0.6683, 0.3309, 0.559], ["Ga", 0.8364, 0.665, 0.5567], ["Ga", 0.8452, 0.1661, 0.5592], ["N", 0.1709, 0.6699, 0.5445], ["N", 0.3372, 0.0084, 0.5461], ["N", 0.1671, 0.17, 0.5444], ["N", 0.3393, 0.504, 0.5457], ["N", 0.5016, 0.8343, 0.5461], ["N", 0.4988, 0.3259, 0.5463], ["N", 0.6671, 0.6642, 0.5458], ["N", 0.8322, 0.9963, 0.5447], ["N", 0.6731, 0.1644, 0.5476], ["N", 0.8325, 0.496, 0.5446], ["N", 0.0021, 0.8281, 0.5434], ["N", 0.002, 0.3357, 0.5449], ["Ga", 0.1676, 0.6675, 0.5061], ["Ga", 0.3344, 0.0024, 0.5072], ["Ga", 0.1684, 0.1679, 0.5061], ["Ga", 0.3346, 0.5011, 0.5066], ["Ga", 0.5005, 0.8337, 0.5072], ["Ga", 0.4993, 0.3313, 0.5073], ["Ga", 0.6664, 0.6666, 0.5069], ["Ga", 0.8319, 0.9993, 0.5063], ["Ga", 0.6676, 0.1662, 0.5075], ["Ga", 0.8327, 0.4991, 0.5062], ["Ga", 0.0004, 0.8318, 0.5054], ["Ga", 0.9998, 0.3331, 0.5062], ["N", 0.0, 0.5, 0.4937], ["N", 0.1667, 0.8333, 0.4937], ["N", 0.0, 0.0, 0.4937], ["N", 0.1667, 0.3333, 0.4937], ["N", 0.3333, 0.6667, 0.4937], ["N", 0.3333, 0.1667, 0.4937], ["N", 0.5, 0.5, 0.4937], ["N", 0.6667, 0.8333, 0.4937], ["N", 0.5, 0.0, 0.4937], ["N", 0.6667, 0.3333, 0.4937], ["N", 0.8333, 0.6667, 0.4937], ["N", 0.8333, 0.1667, 0.4937], ["Ga", 0.0, 0.5, 0.4548], ["Ga", 0.1667, 0.8333, 0.4548], ["Ga", 0.0, 0.0, 0.4548], ["Ga", 0.1667, 0.3333, 0.4548], ["Ga", 0.3333, 0.6667, 0.4548], ["Ga", 0.3333, 0.1667, 0.4548], ["Ga", 0.5, 0.5, 0.4548], ["Ga", 0.6667, 0.8333, 0.4548], ["Ga", 0.5, 0.0, 0.4548], ["Ga", 0.6667, 0.3333, 0.4548], ["Ga", 0.8333, 0.6667, 0.4548], ["Ga", 0.8333, 0.1667, 0.4548], ["N", 0.1667, 0.6667, 0.442], ["N", 0.3333, 1.0, 0.442], ["N", 0.1667, 0.1667, 0.442], ["N", 0.3333, 0.5, 0.442], ["N", 0.5, 0.8333, 0.442], ["N", 0.5, 0.3333, 0.442], ["N", 0.6667, 0.6667, 0.442], ["N", 0.8333, 1.0, 0.442], ["N", 0.6667, 0.1667, 0.442], ["N", 0.8333, 0.5, 0.442], ["N", 0.0, 0.8333, 0.442], ["N", 1.0, 0.3333, 0.442], ["Ga", 0.1667, 0.6667, 0.4031], ["Ga", 0.3333, 1.0, 0.4031], ["Ga", 0.1667, 0.1667, 0.4031], ["Ga", 0.3333, 0.5, 0.4031], ["Ga", 0.5, 0.8333, 0.4031], ["Ga", 0.5, 0.3333, 0.4031], ["Ga", 0.6667, 0.6667, 0.4031], ["Ga", 0.8333, 1.0, 0.4031], ["Ga", 0.6667, 0.1667, 0.4031], ["Ga", 0.8333, 0.5, 0.4031], ["Ga", 0.0, 0.8333, 0.4031], ["Ga", 1.0, 0.3333, 0.4031], ["N", 0.0, 0.5, 0.3904], ["N", 0.1667, 0.8333, 0.3904], ["N", 0.0, 0.0, 0.3904], ["N", 0.1667, 0.3333, 0.3904], ["N", 0.3333, 0.6667, 0.3904], ["N", 0.3333, 0.1667, 0.3904], ["N", 0.5, 0.5, 0.3904], ["N", 0.6667, 0.8333, 0.3904], ["N", 0.5, 0.0, 0.3904], ["N", 0.6667, 0.3333, 0.3904], ["N", 0.8333, 0.6667, 0.3904], ["N", 0.8333, 0.1667, 0.3904], ["Ga", 0.0, 0.5, 0.3515], ["Ga", 0.1667, 0.8333, 0.3515], ["Ga", 0.0, 0.0, 0.3515], ["Ga", 0.1667, 0.3333, 0.3515], ["Ga", 0.3333, 0.6667, 0.3515], ["Ga", 0.3333, 0.1667, 0.3515], ["Ga", 0.5, 0.5, 0.3515], ["Ga", 0.6667, 0.8333, 0.3515], ["Ga", 0.5, 0.0, 0.3515], ["Ga", 0.6667, 0.3333, 0.3515], ["Ga", 0.8333, 0.6667, 0.3515], ["Ga", 0.8333, 0.1667, 0.3515], ["N", 0.1667, 0.6667, 0.3387], ["N", 0.3333, 1.0, 0.3387], ["N", 0.1667, 0.1667, 0.3387], ["N", 0.3333, 0.5, 0.3387], ["N", 0.5, 0.8333, 0.3387], ["N", 0.5, 0.3333, 0.3387], ["N", 0.6667, 0.6667, 0.3387], ["N", 0.8333, 1.0, 0.3387], ["N", 0.6667, 0.1667, 0.3387], ["N", 0.8333, 0.5, 0.3387], ["N", 0.0, 0.8333, 0.3387], ["N", 1.0, 0.3333, 0.3387], ["H", 0.3333, 1.0, 0.3184], ["H", 0.1667, 0.1667, 0.3184], ["H", 0.3333, 0.5, 0.3184], ["H", 0.5, 0.8333, 0.3184], ["H", 0.6667, 0.6667, 0.3184], ["H", 0.6667, 0.1667, 0.3184], ["H", 0.8333, 0.5, 0.3184], ["H", 0.0, 0.8333, 0.3184], ["H", 1.0, 0.3333, 0.3184], ["Ga", 0.9978, 0.5053, 0.9978], ["Ga", 0.1663, 0.851, 0.0006], ["Ga", 0.0108, 0.9873, 0.0019], ["Ga", 0.1549, 0.3254, 0.0036], ["Ga", 0.3291, 0.6553, 0.9978], ["Ga", 0.3298, 0.1748, 0.0003], ["Ga", 0.5121, 0.5033, 0.0022], ["Ga", 0.663, 0.8322, 0.9972], ["Ga", 0.4837, 0.9859, 0.9991], ["Ga", 0.667, 0.327, 0.9993], ["Ga", 0.8335, 0.6636, 0.9976], ["Ga", 0.8301, 0.162, 0.0061], ["N", 0.1696, 0.6741, 0.0102], ["N", 0.3325, 0.0099, 0.0138], ["N", 0.1615, 0.1634, 0.0146], ["N", 0.332, 0.492, 0.0128], ["N", 0.4935, 0.8245, 0.0121], ["N", 0.5035, 0.3326, 0.0133], ["N", 0.6723, 0.6727, 0.0126], ["N", 0.8397, 0.9971, 0.0108], ["N", 0.6585, 0.1534, 0.0126], ["N", 0.8297, 0.4963, 0.0123], ["N", 0.9916, 0.819, 0.0156], ["N", 0.9931, 0.3352, 0.0134], ["Ga", 0.1676, 0.6682, 0.0503], ["Ga", 0.3333, 0.0012, 0.052], ["Ga", 0.1668, 0.1658, 0.0527], ["Ga", 0.3344, 0.5003, 0.0517], ["Ga", 0.499, 0.8318, 0.0508], ["Ga", 0.5006, 0.3329, 0.0518], ["Ga", 0.669, 0.6684, 0.0512], ["Ga", 0.8338, 0.9973, 0.0515], ["Ga", 0.6636, 0.1652, 0.0519], ["Ga", 0.8331, 0.5005, 0.0508], ["Ga", 0.9986, 0.8303, 0.053], ["Ga", 0.9998, 0.3354, 0.0526], ["N", 0.0, 0.5, 0.0644], ["N", 0.1667, 0.8333, 0.0644], ["N", 0.0, 0.0, 0.0644], ["N", 0.1667, 0.3333, 0.0644], ["N", 0.3333, 0.6667, 0.0644], ["N", 0.3333, 0.1667, 0.0644], ["N", 0.5, 0.5, 0.0644], ["N", 0.6667, 0.8333, 0.0644], ["N", 0.5, 0.0, 0.0644], ["N", 0.6667, 0.3333, 0.0644], ["N", 0.8333, 0.6667, 0.0644], ["N", 0.8333, 0.1667, 0.0644], ["Ga", 0.0, 0.5, 0.1033], ["Ga", 0.1667, 0.8333, 0.1033], ["Ga", 0.0, 0.0, 0.1033], ["Ga", 0.1667, 0.3333, 0.1033], ["Ga", 0.3333, 0.6667, 0.1033], ["Ga", 0.3333, 0.1667, 0.1033], ["Ga", 0.5, 0.5, 0.1033], ["Ga", 0.6667, 0.8333, 0.1033], ["Ga", 0.5, 0.0, 0.1033], ["Ga", 0.6667, 0.3333, 0.1033], ["Ga", 0.8333, 0.6667, 0.1033], ["Ga", 0.8333, 0.1667, 0.1033], ["N", 0.1667, 0.6667, 0.1161], ["N", 0.3333, 1.0, 0.1161], ["N", 0.1667, 0.1667, 0.1161], ["N", 0.3333, 0.5, 0.1161], ["N", 0.5, 0.8333, 0.1161], ["N", 0.5, 0.3333, 0.1161], ["N", 0.6667, 0.6667, 0.1161], ["N", 0.8333, 1.0, 0.1161], ["N", 0.6667, 0.1667, 0.1161], ["N", 0.8333, 0.5, 0.1161], ["N", 0.0, 0.8333, 0.1161], ["N", 1.0, 0.3333, 0.1161], ["Ga", 0.1667, 0.6667, 0.155], ["Ga", 0.3333, 1.0, 0.155], ["Ga", 0.1667, 0.1667, 0.155], ["Ga", 0.3333, 0.5, 0.155], ["Ga", 0.5, 0.8333, 0.155], ["Ga", 0.5, 0.3333, 0.155], ["Ga", 0.6667, 0.6667, 0.155], ["Ga", 0.8333, 1.0, 0.155], ["Ga", 0.6667, 0.1667, 0.155], ["Ga", 0.8333, 0.5, 0.155], ["Ga", 0.0, 0.8333, 0.155], ["Ga", 1.0, 0.3333, 0.155], ["N", 0.0, 0.5, 0.1677], ["N", 0.1667, 0.8333, 0.1677], ["N", 0.0, 0.0, 0.1677], ["N", 0.1667, 0.3333, 0.1677], ["N", 0.3333, 0.6667, 0.1677], ["N", 0.3333, 0.1667, 0.1677], ["N", 0.5, 0.5, 0.1677], ["N", 0.6667, 0.8333, 0.1677], ["N", 0.5, 0.0, 0.1677], ["N", 0.6667, 0.3333, 0.1677], ["N", 0.8333, 0.6667, 0.1677], ["N", 0.8333, 0.1667, 0.1677], ["Ga", 0.0, 0.5, 0.2066], ["Ga", 0.1667, 0.8333, 0.2066], ["Ga", 0.0, 0.0, 0.2066], ["Ga", 0.1667, 0.3333, 0.2066], ["Ga", 0.3333, 0.6667, 0.2066], ["Ga", 0.3333, 0.1667, 0.2066], ["Ga", 0.5, 0.5, 0.2066], ["Ga", 0.6667, 0.8333, 0.2066], ["Ga", 0.5, 0.0, 0.2066], ["Ga", 0.6667, 0.3333, 0.2066], ["Ga", 0.8333, 0.6667, 0.2066], ["Ga", 0.8333, 0.1667, 0.2066], ["N", 0.1667, 0.6667, 0.2194], ["N", 0.3333, 1.0, 0.2194], ["N", 0.1667, 0.1667, 0.2194], ["N", 0.3333, 0.5, 0.2194], ["N", 0.5, 0.8333, 0.2194], ["N", 0.5, 0.3333, 0.2194], ["N", 0.6667, 0.6667, 0.2194], ["N", 0.8333, 1.0, 0.2194], ["N", 0.6667, 0.1667, 0.2194], ["N", 0.8333, 0.5, 0.2194], ["N", 0.0, 0.8333, 0.2194], ["N", 1.0, 0.3333, 0.2194], ["H", 0.3333, 1.0, 0.2397], ["H", 0.1667, 0.1667, 0.2397], ["H", 0.3333, 0.5, 0.2397], ["H", 0.5, 0.8333, 0.2397], ["H", 0.6667, 0.6667, 0.2397], ["H", 0.6667, 0.1667, 0.2397], ["H", 0.8333, 0.5, 0.2397], ["H", 0.0, 0.8333, 0.2397], ["H", 1.0, 0.3333, 0.2397], ["O", 0.0078, 0.6196, 0.9085], ["Ta", 0.5851, 0.3834, 0.8808], ["Ca", 0.4542, 0.8088, 0.9389], ["Ca", 0.9317, 0.6464, 0.8211], ["O", 0.6881, 0.5308, 0.9067], ["O", 0.1966, 0.8584, 0.5932], ["O", 0.9683, 0.2449, 0.786], ["O", 0.4643, 0.2426, 0.9068], ["Ta", 0.3733, 0.3564, 0.6235], ["Ca", 0.0911, 0.0962, 0.9417], ["O", 0.2865, 0.1875, 0.5981], ["O", 0.196, 0.5516, 0.6708], ["O", 0.0705, 0.8466, 0.8002], ["O", 0.1687, 0.3433, 0.5934], ["Ta", 0.8593, 0.7442, 0.7065], ["Ca", 0.9857, 0.0203, 0.8745], ["O", 0.3402, 0.7014, 0.8644], ["O", 0.3688, 0.388, 0.7815], ["Ta", 0.3856, 0.2389, 0.765], ["O", 0.1702, 0.5001, 0.7349], ["Ca", 0.9535, 0.5302, 0.7366], ["O", 0.1536, 0.4872, 0.8939], ["Ca", 0.4011, 0.0433, 0.8858], ["O", 0.0394, 0.6074, 0.8549], ["O", 0.1145, 0.9558, 0.973], ["O", 0.8946, 0.1539, 0.5952], ["Ta", 0.057, 0.1437, 0.6088], ["O", 0.3359, 0.0738, 0.7419], ["O", 0.7489, 0.2653, 0.8177], ["O", 0.0113, 0.5236, 0.593], ["O", 0.0534, 0.2238, 0.7017], ["O", 0.5983, 0.2262, 0.8654], ["O", 0.2769, 0.1162, 0.7984], ["Ca", 0.6882, 0.0018, 0.6202], ["O", 0.527, 0.513, 0.9646], ["Ta", 0.8571, 0.3261, 0.7868], ["O", 0.9499, 0.0107, 0.635], ["Ca", 0.9397, 0.1438, 0.7427], ["Ca", 0.1565, 0.4832, 0.6249], ["O", 0.3298, 0.4421, 0.6998], ["Ca", 0.6849, 0.6979, 0.9368], ["O", 0.4881, 0.9856, 0.5965], ["Ca", 0.3895, 0.5169, 0.7452], ["O", 0.9188, 0.419, 0.6401], ["O", 0.734, 0.0693, 0.6645], ["O", 0.4066, 0.9451, 0.9658], ["Ca", 0.1239, 0.9376, 0.7595], ["O", 0.5366, 0.7144, 0.9061], ["Ca", 0.2512, 0.2024, 0.7107], ["O", 0.9667, 0.4277, 0.6991], ["O", 0.8097, 0.5549, 0.7004], ["O", 0.1397, 0.3082, 0.9668], ["Ca", 0.8898, 0.6838, 0.8824], ["O", 0.7504, 0.5002, 0.8557], ["O", 0.1807, 0.2586, 0.639], ["Ca", 0.08, 0.7928, 0.9376], ["Ca", 0.4748, 0.1549, 0.9456], ["Ca", 0.7862, 0.2839, 0.6749], ["O", 0.1554, 0.1603, 0.7536], ["Ca", 0.1639, 0.2524, 0.7991], ["O", 0.4806, 0.3379, 0.6489], ["Ca", 0.5806, 0.1506, 0.7376], ["O", 0.3172, 0.0078, 0.8445], ["O", 0.6675, 0.2993, 0.964], ["O", 0.5721, 0.7267, 0.7526], ["O", 0.3218, 0.5879, 0.9618], ["O", 0.2848, 0.3711, 0.92], ["Ca", 0.811, 0.4779, 0.9385], ["Ca", 0.8411, 0.3608, 0.8584], ["Ca", 0.5124, 0.9923, 0.6774], ["O", 0.2749, 0.8241, 0.9058], ["O", 0.8483, 0.6549, 0.593], ["Ca", 0.3687, 0.522, 0.8839], ["O", 0.0099, 0.9209, 0.9114], ["Ta", 0.1556, 0.9828, 0.8274], ["O", 0.8342, 0.6041, 0.6402], ["O", 0.332, 0.2358, 0.9647], ["O", 0.6955, 0.0233, 0.7381], ["Ca", 0.6596, 0.6498, 0.6173], ["O", 0.4555, 0.4042, 0.8622], ["O", 0.5816, 0.2094, 0.6949], ["O", 0.3104, 0.6719, 0.5957], ["O", 0.4553, 0.3491, 0.7331], ["O", 0.1104, 0.1219, 0.8373], ["O", 0.46, 0.8495, 0.6422], ["Ta", 0.1429, 0.4268, 0.7006], ["O", 0.4064, 0.5346, 0.6348], ["Ta", 0.3286, 0.826, 0.6146], ["O", 0.8316, 0.3155, 0.9053], ["Ca", 0.0208, 0.8346, 0.6219], ["O", 0.6493, 0.8438, 0.9619], ["Ca", 0.0134, 0.6148, 0.6691], ["O", 0.0004, 0.8535, 0.8507], ["O", 0.0001, 0.51, 0.9622], ["Ca", 0.4316, 0.6512, 0.6722], ["Ta", 0.1691, 0.6552, 0.8832], ["O", 0.7933, 0.0522, 0.8776], ["O", 0.0283, 0.9863, 0.5891], ["O", 0.8017, 0.3072, 0.7515], ["O", 0.5057, 0.4631, 0.5945], ["Ca", 0.0555, 0.4023, 0.9331], ["Ca", 0.5113, 0.2041, 0.8225], ["O", 0.578, 0.0204, 0.9136], ["Ta", 0.3346, 0.4149, 0.9542], ["O", 0.5482, 0.2486, 0.7785], ["Ca", 0.5743, 0.4154, 0.6921], ["O", 0.978, 0.8379, 0.679], ["O", 0.9719, 0.7503, 0.7356], ["Ta", 0.7733, 0.1288, 0.9092], ["O", 0.4911, 0.8203, 0.7039], ["O", 0.697, 0.3433, 0.5962], ["O", 0.6702, 0.8254, 0.596], ["O", 0.8517, 0.6768, 0.9614], ["O", 0.1807, 0.7698, 0.6402], ["O", 0.9116, 0.1428, 0.9318], ["Ca", 0.9075, 0.0329, 0.6763], ["O", 0.6609, 0.6981, 0.6987], ["Ca", 0.5522, 0.8557, 0.8765], ["Ta", 0.6429, 0.8445, 0.7248], ["Ta", 0.8512, 0.4905, 0.6129], ["O", 0.96, 0.5177, 0.7885], ["O", 0.8535, 0.9201, 0.7203]]}, "structure_after_r2scan": {"lattice_angstrom": [[9.567, 5.524, 0.0], [-9.567, 5.524, 0.0], [0.0, 0.0, 50.273]], "sites_fractional": [["Ga", 0.0018, 0.504, 0.556], ["Ga", 0.1686, 0.8372, 0.5565], ["Ga", 0.0022, 0.9986, 0.5543], ["Ga", 0.1663, 0.3339, 0.5577], ["Ga", 0.3314, 0.6669, 0.558], ["Ga", 0.3323, 0.1695, 0.5606], ["Ga", 0.4992, 0.4963, 0.5585], ["Ga", 0.6656, 0.831, 0.5599], ["Ga", 0.4964, 0.9991, 0.559], ["Ga", 0.6658, 0.3324, 0.5583], ["Ga", 0.8333, 0.6653, 0.5562], ["Ga", 0.8378, 0.1669, 0.5587], ["N", 0.1683, 0.6695, 0.5443], ["N", 0.3357, 0.0066, 0.5454], ["N", 0.1687, 0.1695, 0.5446], ["N", 0.3334, 0.5012, 0.546], ["N", 0.499, 0.8333, 0.546], ["N", 0.5003, 0.3312, 0.5455], ["N", 0.6646, 0.6647, 0.5455], ["N", 0.8326, 0.9986, 0.5453], ["N", 0.668, 0.1646, 0.5471], ["N", 0.8317, 0.4971, 0.5443], ["N", 0.0002, 0.8315, 0.5439], ["N", 1.0, 0.3348, 0.5452], ["Ga", 0.1673, 0.6673, 0.506], ["Ga", 0.3344, 0.0022, 0.5068], ["Ga", 0.1685, 0.1679, 0.5063], ["Ga", 0.3336, 0.5004, 0.5069], ["Ga", 0.5001, 0.8335, 0.5071], ["Ga", 0.4997, 0.3327, 0.507], ["Ga", 0.6659, 0.6666, 0.5068], ["Ga", 0.8322, 0.9995, 0.5066], ["Ga", 0.6668, 0.1663, 0.5073], ["Ga", 0.8326, 0.4992, 0.506], ["Ga", 0.0001, 0.8326, 0.5056], ["Ga", 0.9999, 0.3331, 0.5065], ["N", 0.0, 0.5, 0.4937], ["N", 0.1667, 0.8333, 0.4937], ["N", 0.0, 0.0, 0.4937], ["N", 0.1667, 0.3333, 0.4937], ["N", 0.3333, 0.6667, 0.4937], ["N", 0.3333, 0.1667, 0.4937], ["N", 0.5, 0.5, 0.4937], ["N", 0.6667, 0.8333, 0.4937], ["N", 0.5, 0.0, 0.4937], ["N", 0.6667, 0.3333, 0.4937], ["N", 0.8333, 0.6667, 0.4937], ["N", 0.8333, 0.1667, 0.4937], ["Ga", 0.0, 0.5, 0.4548], ["Ga", 0.1667, 0.8333, 0.4548], ["Ga", 0.0, 0.0, 0.4548], ["Ga", 0.1667, 0.3333, 0.4548], ["Ga", 0.3333, 0.6667, 0.4548], ["Ga", 0.3333, 0.1667, 0.4548], ["Ga", 0.5, 0.5, 0.4548], ["Ga", 0.6667, 0.8333, 0.4548], ["Ga", 0.5, 0.0, 0.4548], ["Ga", 0.6667, 0.3333, 0.4548], ["Ga", 0.8333, 0.6667, 0.4548], ["Ga", 0.8333, 0.1667, 0.4548], ["N", 0.1667, 0.6667, 0.442], ["N", 0.3333, 1.0, 0.442], ["N", 0.1667, 0.1667, 0.442], ["N", 0.3333, 0.5, 0.442], ["N", 0.5, 0.8333, 0.442], ["N", 0.5, 0.3333, 0.442], ["N", 0.6667, 0.6667, 0.442], ["N", 0.8333, 1.0, 0.442], ["N", 0.6667, 0.1667, 0.442], ["N", 0.8333, 0.5, 0.442], ["N", 0.0, 0.8333, 0.442], ["N", 1.0, 0.3333, 0.442], ["Ga", 0.1667, 0.6667, 0.4031], ["Ga", 0.3333, 1.0, 0.4031], ["Ga", 0.1667, 0.1667, 0.4031], ["Ga", 0.3333, 0.5, 0.4031], ["Ga", 0.5, 0.8333, 0.4031], ["Ga", 0.5, 0.3333, 0.4031], ["Ga", 0.6667, 0.6667, 0.4031], ["Ga", 0.8333, 1.0, 0.4031], ["Ga", 0.6667, 0.1667, 0.4031], ["Ga", 0.8333, 0.5, 0.4031], ["Ga", 0.0, 0.8333, 0.4031], ["Ga", 1.0, 0.3333, 0.4031], ["N", 0.0, 0.5, 0.3904], ["N", 0.1667, 0.8333, 0.3904], ["N", 0.0, 0.0, 0.3904], ["N", 0.1667, 0.3333, 0.3904], ["N", 0.3333, 0.6667, 0.3904], ["N", 0.3333, 0.1667, 0.3904], ["N", 0.5, 0.5, 0.3904], ["N", 0.6667, 0.8333, 0.3904], ["N", 0.5, 0.0, 0.3904], ["N", 0.6667, 0.3333, 0.3904], ["N", 0.8333, 0.6667, 0.3904], ["N", 0.8333, 0.1667, 0.3904], ["Ga", 0.0, 0.5, 0.3515], ["Ga", 0.1667, 0.8333, 0.3515], ["Ga", 0.0, 0.0, 0.3515], ["Ga", 0.1667, 0.3333, 0.3515], ["Ga", 0.3333, 0.6667, 0.3515], ["Ga", 0.3333, 0.1667, 0.3515], ["Ga", 0.5, 0.5, 0.3515], ["Ga", 0.6667, 0.8333, 0.3515], ["Ga", 0.5, 0.0, 0.3515], ["Ga", 0.6667, 0.3333, 0.3515], ["Ga", 0.8333, 0.6667, 0.3515], ["Ga", 0.8333, 0.1667, 0.3515], ["N", 0.1667, 0.6667, 0.3387], ["N", 0.3333, 1.0, 0.3387], ["N", 0.1667, 0.1667, 0.3387], ["N", 0.3333, 0.5, 0.3387], ["N", 0.5, 0.8333, 0.3387], ["N", 0.5, 0.3333, 0.3387], ["N", 0.6667, 0.6667, 0.3387], ["N", 0.8333, 1.0, 0.3387], ["N", 0.6667, 0.1667, 0.3387], ["N", 0.8333, 0.5, 0.3387], ["N", 0.0, 0.8333, 0.3387], ["N", 1.0, 0.3333, 0.3387], ["H", 0.3333, 1.0, 0.3184], ["H", 0.1667, 0.1667, 0.3184], ["H", 0.3333, 0.5, 0.3184], ["H", 0.5, 0.8333, 0.3184], ["H", 0.6667, 0.6667, 0.3184], ["H", 0.6667, 0.1667, 0.3184], ["H", 0.8333, 0.5, 0.3184], ["H", 0.0, 0.8333, 0.3184], ["H", 1.0, 0.3333, 0.3184], ["Ga", 0.0021, 0.5117, 0.9978], ["Ga", 0.1701, 0.8537, 0.001], ["Ga", 0.0128, 0.9902, 0.0015], ["Ga", 0.1563, 0.3284, 0.0018], ["Ga", 0.332, 0.6599, 0.9975], ["Ga", 0.3325, 0.1788, 0.9998], ["Ga", 0.5152, 0.5069, 0.0026], ["Ga", 0.6667, 0.8348, 0.9975], ["Ga", 0.4829, 0.9863, 0.9993], ["Ga", 0.6688, 0.3299, 0.0002], ["Ga", 0.8366, 0.6687, 0.9973], ["Ga", 0.8311, 0.1644, 0.0059], ["N", 0.1737, 0.6778, 0.0108], ["N", 0.3349, 0.0141, 0.014], ["N", 0.1635, 0.1675, 0.0139], ["N", 0.3335, 0.4946, 0.0122], ["N", 0.4966, 0.8271, 0.012], ["N", 0.5053, 0.3358, 0.0135], ["N", 0.6757, 0.6757, 0.0129], ["N", 0.842, 0.0003, 0.011], ["N", 0.6591, 0.1546, 0.0127], ["N", 0.8328, 0.5008, 0.0122], ["N", 0.9947, 0.8226, 0.0155], ["N", 0.9952, 0.3384, 0.0126], ["Ga", 0.1682, 0.6687, 0.0505], ["Ga", 0.3336, 0.002, 0.052], ["Ga", 0.1669, 0.1666, 0.0522], ["Ga", 0.3341, 0.5003, 0.0514], ["Ga", 0.4992, 0.8319, 0.0508], ["Ga", 0.5005, 0.3331, 0.0519], ["Ga", 0.6696, 0.6688, 0.0514], ["Ga", 0.8342, 0.9977, 0.0515], ["Ga", 0.6635, 0.165, 0.0519], ["Ga", 0.8337, 0.5014, 0.0508], ["Ga", 0.9986, 0.8306, 0.0528], ["Ga", 0.0005, 0.336, 0.0522], ["N", 0.0, 0.5, 0.0644], ["N", 0.1667, 0.8333, 0.0644], ["N", 0.0, 0.0, 0.0644], ["N", 0.1667, 0.3333, 0.0644], ["N", 0.3333, 0.6667, 0.0644], ["N", 0.3333, 0.1667, 0.0644], ["N", 0.5, 0.5, 0.0644], ["N", 0.6667, 0.8333, 0.0644], ["N", 0.5, 0.0, 0.0644], ["N", 0.6667, 0.3333, 0.0644], ["N", 0.8333, 0.6667, 0.0644], ["N", 0.8333, 0.1667, 0.0644], ["Ga", 0.0, 0.5, 0.1033], ["Ga", 0.1667, 0.8333, 0.1033], ["Ga", 0.0, 0.0, 0.1033], ["Ga", 0.1667, 0.3333, 0.1033], ["Ga", 0.3333, 0.6667, 0.1033], ["Ga", 0.3333, 0.1667, 0.1033], ["Ga", 0.5, 0.5, 0.1033], ["Ga", 0.6667, 0.8333, 0.1033], ["Ga", 0.5, 0.0, 0.1033], ["Ga", 0.6667, 0.3333, 0.1033], ["Ga", 0.8333, 0.6667, 0.1033], ["Ga", 0.8333, 0.1667, 0.1033], ["N", 0.1667, 0.6667, 0.1161], ["N", 0.3333, 1.0, 0.1161], ["N", 0.1667, 0.1667, 0.1161], ["N", 0.3333, 0.5, 0.1161], ["N", 0.5, 0.8333, 0.1161], ["N", 0.5, 0.3333, 0.1161], ["N", 0.6667, 0.6667, 0.1161], ["N", 0.8333, 1.0, 0.1161], ["N", 0.6667, 0.1667, 0.1161], ["N", 0.8333, 0.5, 0.1161], ["N", 0.0, 0.8333, 0.1161], ["N", 1.0, 0.3333, 0.1161], ["Ga", 0.1667, 0.6667, 0.155], ["Ga", 0.3333, 1.0, 0.155], ["Ga", 0.1667, 0.1667, 0.155], ["Ga", 0.3333, 0.5, 0.155], ["Ga", 0.5, 0.8333, 0.155], ["Ga", 0.5, 0.3333, 0.155], ["Ga", 0.6667, 0.6667, 0.155], ["Ga", 0.8333, 1.0, 0.155], ["Ga", 0.6667, 0.1667, 0.155], ["Ga", 0.8333, 0.5, 0.155], ["Ga", 0.0, 0.8333, 0.155], ["Ga", 1.0, 0.3333, 0.155], ["N", 0.0, 0.5, 0.1677], ["N", 0.1667, 0.8333, 0.1677], ["N", 0.0, 0.0, 0.1677], ["N", 0.1667, 0.3333, 0.1677], ["N", 0.3333, 0.6667, 0.1677], ["N", 0.3333, 0.1667, 0.1677], ["N", 0.5, 0.5, 0.1677], ["N", 0.6667, 0.8333, 0.1677], ["N", 0.5, 0.0, 0.1677], ["N", 0.6667, 0.3333, 0.1677], ["N", 0.8333, 0.6667, 0.1677], ["N", 0.8333, 0.1667, 0.1677], ["Ga", 0.0, 0.5, 0.2066], ["Ga", 0.1667, 0.8333, 0.2066], ["Ga", 0.0, 0.0, 0.2066], ["Ga", 0.1667, 0.3333, 0.2066], ["Ga", 0.3333, 0.6667, 0.2066], ["Ga", 0.3333, 0.1667, 0.2066], ["Ga", 0.5, 0.5, 0.2066], ["Ga", 0.6667, 0.8333, 0.2066], ["Ga", 0.5, 0.0, 0.2066], ["Ga", 0.6667, 0.3333, 0.2066], ["Ga", 0.8333, 0.6667, 0.2066], ["Ga", 0.8333, 0.1667, 0.2066], ["N", 0.1667, 0.6667, 0.2194], ["N", 0.3333, 1.0, 0.2194], ["N", 0.1667, 0.1667, 0.2194], ["N", 0.3333, 0.5, 0.2194], ["N", 0.5, 0.8333, 0.2194], ["N", 0.5, 0.3333, 0.2194], ["N", 0.6667, 0.6667, 0.2194], ["N", 0.8333, 1.0, 0.2194], ["N", 0.6667, 0.1667, 0.2194], ["N", 0.8333, 0.5, 0.2194], ["N", 0.0, 0.8333, 0.2194], ["N", 1.0, 0.3333, 0.2194], ["H", 0.3333, 1.0, 0.2397], ["H", 0.1667, 0.1667, 0.2397], ["H", 0.3333, 0.5, 0.2397], ["H", 0.5, 0.8333, 0.2397], ["H", 0.6667, 0.6667, 0.2397], ["H", 0.6667, 0.1667, 0.2397], ["H", 0.8333, 0.5, 0.2397], ["H", 0.0, 0.8333, 0.2397], ["H", 1.0, 0.3333, 0.2397], ["O", 0.0599, 0.6429, 0.9085], ["Ta", 0.5934, 0.3721, 0.8814], ["Ca", 0.4737, 0.8216, 0.9388], ["Ca", 0.9086, 0.6243, 0.822], ["O", 0.7049, 0.5312, 0.9055], ["O", 0.1839, 0.8525, 0.5925], ["O", 0.9063, 0.2353, 0.785], ["O", 0.4738, 0.2505, 0.9088], ["Ta", 0.3582, 0.3441, 0.6217], ["Ca", 0.1225, 0.1114, 0.9417], ["O", 0.3306, 0.1984, 0.5964], ["O", 0.1664, 0.5448, 0.6711], ["O", 0.0189, 0.8297, 0.8014], ["O", 0.1531, 0.3226, 0.5945], ["Ta", 0.8157, 0.7313, 0.7063], ["Ca", 0.9674, 0.0141, 0.8793], ["O", 0.3696, 0.7174, 0.8584], ["O", 0.3183, 0.365, 0.7829], ["Ta", 0.3488, 0.2244, 0.7671], ["O", 0.1272, 0.4889, 0.7354], ["Ca", 0.9021, 0.5125, 0.7361], ["O", 0.19, 0.5097, 0.8889], ["Ca", 0.3205, 0.0446, 0.8884], ["O", 0.0725, 0.6516, 0.8525], ["O", 0.1198, 0.9605, 0.9731], ["O", 0.8668, 0.1586, 0.5957], ["Ta", 0.0131, 0.1323, 0.6117], ["O", 0.2877, 0.0602, 0.7439], ["O", 0.6713, 0.193, 0.815], ["O", 0.0026, 0.5214, 0.5928], ["O", 0.0102, 0.216, 0.7016], ["O", 0.567, 0.1939, 0.866], ["O", 0.2321, 0.0973, 0.7986], ["Ca", 0.6687, 0.9925, 0.6211], ["O", 0.5361, 0.5249, 0.9653], ["Ta", 0.7701, 0.2869, 0.7839], ["O", 0.8864, 0.9954, 0.6351], ["Ca", 0.8858, 0.1363, 0.742], ["Ca", 0.1425, 0.4804, 0.6243], ["O", 0.288, 0.4269, 0.7011], ["Ca", 0.6862, 0.6998, 0.9355], ["O", 0.4772, 0.9796, 0.596], ["Ca", 0.3394, 0.4973, 0.7469], ["O", 0.9002, 0.4129, 0.6399], ["O", 0.6995, 0.0715, 0.6655], ["O", 0.3988, 0.9382, 0.9662], ["Ca", 0.0728, 0.9236, 0.7608], ["O", 0.5645, 0.7509, 0.904], ["Ca", 0.2, 0.1862, 0.7133], ["O", 0.9318, 0.4265, 0.6982], ["O", 0.7635, 0.542, 0.6997], ["O", 0.1461, 0.32, 0.9645], ["Ca", 0.9089, 0.6569, 0.8814], ["O", 0.766, 0.4621, 0.8573], ["O", 0.1603, 0.2153, 0.6382], ["Ca", 0.0943, 0.798, 0.94], ["Ca", 0.4919, 0.151, 0.945], ["Ca", 0.7436, 0.2864, 0.6741], ["O", 0.0963, 0.1425, 0.7543], ["Ca", 0.1025, 0.2275, 0.7971], ["O", 0.4789, 0.3516, 0.6475], ["Ca", 0.5245, 0.122, 0.7353], ["O", 0.2693, 0.9984, 0.8458], ["O", 0.6749, 0.3056, 0.9651], ["O", 0.5226, 0.7053, 0.7521], ["O", 0.3301, 0.6008, 0.9611], ["O", 0.3265, 0.4123, 0.919], ["Ca", 0.8157, 0.4801, 0.9402], ["Ca", 0.7857, 0.271, 0.8526], ["Ca", 0.4736, 0.9805, 0.675], ["O", 0.3292, 0.8497, 0.8992], ["O", 0.8423, 0.6568, 0.5925], ["Ca", 0.4121, 0.5554, 0.8805], ["O", 0.1072, 0.9702, 0.9091], ["Ta", 0.105, 0.9655, 0.8286], ["O", 0.8332, 0.6101, 0.6394], ["O", 0.3418, 0.246, 0.9644], ["O", 0.6433, 0.0009, 0.7403], ["Ca", 0.6554, 0.6508, 0.618], ["O", 0.4746, 0.404, 0.8616], ["O", 0.5302, 0.1915, 0.694], ["O", 0.2971, 0.6682, 0.5952], ["O", 0.409, 0.3322, 0.7349], ["O", 0.0579, 0.1038, 0.8372], ["O", 0.4463, 0.8351, 0.6412], ["Ta", 0.1045, 0.4193, 0.7008], ["O", 0.3553, 0.5062, 0.635], ["Ta", 0.318, 0.8237, 0.6139], ["O", 0.8624, 0.3304, 0.9116], ["Ca", 0.0148, 0.8335, 0.6213], ["O", 0.6596, 0.8459, 0.9622], ["Ca", 0.9964, 0.6161, 0.6689], ["O", 0.962, 0.8404, 0.8538], ["O", 0.0162, 0.5381, 0.9624], ["Ca", 0.4008, 0.6359, 0.6716], ["Ta", 0.2065, 0.6781, 0.8781], ["O", 0.7865, 0.087, 0.8758], ["O", 0.0295, 0.0031, 0.5912], ["O", 0.7497, 0.2809, 0.7467], ["O", 0.4918, 0.4792, 0.5948], ["Ca", 0.0963, 0.4666, 0.9296], ["Ca", 0.4615, 0.1736, 0.8242], ["O", 0.6107, 0.0461, 0.9221], ["Ta", 0.3462, 0.4277, 0.954], ["O", 0.5187, 0.2396, 0.7788], ["Ca", 0.5247, 0.4003, 0.6928], ["O", 0.9387, 0.8294, 0.6796], ["O", 0.9258, 0.7366, 0.7358], ["Ta", 0.7952, 0.141, 0.9114], ["O", 0.4517, 0.8119, 0.7028], ["O", 0.6869, 0.3469, 0.5954], ["O", 0.6638, 0.8231, 0.5956], ["O", 0.8579, 0.6867, 0.9607], ["O", 0.1761, 0.7809, 0.6409], ["O", 0.9314, 0.1021, 0.923], ["Ca", 0.8638, 0.0237, 0.6774], ["O", 0.617, 0.6853, 0.698], ["Ca", 0.5384, 0.9022, 0.878], ["Ta", 0.5957, 0.8276, 0.725], ["Ta", 0.8424, 0.49, 0.6123], ["O", 0.867, 0.4771, 0.7886], ["O", 0.8057, 0.9071, 0.7199]]}, "definitions": "The barrier for holes is the channel's valence edge less the insulator's, and that for electrons is the insulator's conduction edge less the channel's. By our own rule, the glass's valence edge passes over one filled level for every 20 anions, which in oxides usually puts it 0.2 to 0.7 eV under the highest, and with nitrogen can put it further. Its conduction edge passes over up to as many empty levels that are spread over fewer than ten atoms.", "run_times": ["r²SCAN and HSE06 on the channel's crystal (4 atoms): 11 s on 16 vCPUs (Intel Xeon).", "melt, quench and vibrations of the glass with PET-MAD, 6 runs (98 atoms): 1,698 to 3,308 s each on 4 vCPUs (AMD EPYC).", "r²SCAN relaxation of the glass in the DFT code, 6 runs (98 atoms): 259 to 681 s each on 16 vCPUs (Intel Xeon).", "levels of the glass in the DFT code, once with HSE06 and twice with dielectric-dependent PBE0, 6 runs (98 atoms): 343 to 1,263 s each on 16 vCPUs (Intel Xeon).", "melt and quench of the insulator on the channel with PET-MAD, 10 runs (290 atoms): 857 to 1,846 s each on 16 vCPUs (AMD EPYC, Intel Xeon).", "r²SCAN relaxation of the stack in the DFT code, 10 runs (380 atoms): 488 to 1,270 s each on 16 vCPUs (Intel Xeon)."]}